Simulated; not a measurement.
{"formula": "Ti8C5", "space_group": "R-3m", "property": "barrier to an atom's migration", "of": {"atom": "Ti", "mechanism": "vacancy", "path": "the easiest that leads in all three directions"}, "method": {"name": "r²SCAN in a supercell, on paths from nudged elastic bands in the learned potential PET-MAD", "program": "The DFT code, with UPET 0.3.1 and ASE 3.30 for the paths"}, "notes": ["The barrier is the least energy, above the lowest form of one isolated vacancy, at which the hops that were found join into one network in three directions. The energy to make the vacancy, its binding to other defects, and zero-point motion are left out.", "The supercell has 52 atoms and repeats every 8.6 Å, with the crystal's lattice held. The vacancy is neutral, since the crystal is a metal.", "The potential's own figures and the size corrections come from structures that the learned potential PET-MAD relaxed and DFT didn't. The potential was trained on r²SCAN.", "Each energy has its own size correction, for the strain between the defect and its periodic copies, which the potential finds in a cell of 312 atoms.", "An element's sites are numbered in the order in which the structure lists them.", "The search follows a limited number of forms and hops, and can miss a lower path.", "Fixed settings of the search for hops, unless a run says otherwise: BFGS relaxes the defect's forms to 0.015 eV/Å or for 150 steps, whichever comes first. Each hop is first relaxed halfway along, in up to 5 of the roomiest ways past the atoms in between. Only hops that may bear on a barrier, and a few more, get a band, by one of those ways. Another way gets one only if its middle lies below that band's top, so a lower way can be missed. A band starts with 5 to 9 images between its ends, and has springs of 1 eV/Å² and the improved tangent. FIRE moves it to 0.3 eV/Å or for 25 steps, and then, with its top image climbing and looser limits for the others, to 0.04 eV/Å or for 80 steps. A band that passes a resting place is split there. A top image that hasn't settled is then moved on its own, by BFGS. A hop is given up if its ends relax to other places, if over 0.12 eV/Å is left on its top image, or if an atom jumps over 2.2 Å between images. In a larger cell BFGS relaxes each form and saddle to 0.01 eV/Å or for 110 steps, with a saddle kept from moving along its band. Any band still running 120 minutes into the search is stopped, and so is any relaxation at 180 minutes.", "Fixed settings of DFT's correction of a hop: it takes up to 10 quasi-Newton steps, which start from the potential's force constants and move no atom over 0.2 Å. They end once the next is predicted to change the energy by under 0.02 eV, or 0.06 after the last that is allowed, and that change is added. A saddle whose first forces reach 0.15 eV/Å (rms) is also tested by a step off it, if any step is left."], "caution": "Some of these results are doubtful; see the notes after them.", "structure": {"cell": {"a": 6.121, "c": 14.852}, "sites": [["Ti", "6c", 0, 0, 0.2442], ["Ti", "18h", 0.162, 0.838, 0.0877], ["C", "3a", 0, 0, 0], ["C", "3b", 0, 0, 0.5], ["C", "9d", 0.5, 0, 0.5]], "relaxed_in": "r²SCAN", "starting_structure": "a calculated one from the Materials Project"}, "values": {"barrier_in_all_three_directions_eV": 3.95, "hops_calculated_in_DFT": [{"between": "Ti1 and Ti2", "length_Å": 2.89, "direction": "along ⟨−1 1 1⟩", "saddle_above_the_lowest_form_eV": 3.66}, {"between": "Ti1 and Ti2", "length_Å": 3.19, "direction": "along ⟨−1 1 1⟩", "saddle_above_the_lowest_form_eV": 3.95}], "neighbours_of_the_moving_atom": {"at_the_limiting_saddle": "3 C at 2.38 to 2.68 Å and 4 Ti at 2.66 to 2.85 Å", "nearest_other_atom_there": "Ti at 3.35 Å", "nearest_C_there_had_they_not_moved": "2.47 to 2.79 Å", "nearest_C_when_it_is_on_its_lattice_site": "4 at 2.10 to 2.16 Å"}, "size_correction_in_the_barrier_eV": 0.03, "by_the_learned_potential_alone": {"barrier_in_all_three_directions_eV": 3.93, "energies_along_the_limiting_hop_without_size_correction_eV": [0.0, 0.94, 3.07, 3.9, 3.54, 2.44, 1.65], "limiting_hop_bows_by_Å": 0.0}}, "ground_state": {"method": "r²SCAN", "program": "dft", "energy_above_hull_meV_per_atom": 21, "magnetic_order": "none"}, "notes_on_the_results": {"notes": ["As the potential relaxes it, without DFT, the vacancy is lowest at Ti1. It is 1.64 eV higher at Ti2.", "On the potential's vacancy and saddle, r²SCAN found forces of 0.13 eV/Å (rms). Relaxing them in r²SCAN moved atoms by up to 0.03 Å. That took 1 step for the vacancy and 1 step for the saddle.", "Of 13 candidate hops, the potential has a finished band for 3. With no correction for the cell's size, it has the limiting hop's top at 3.90 eV. The lowest hop that this calculation left to the potential is one from Ti1 to Ti2, of 3.06 Å along a, with its top at 3.51 eV.", "The easiest path, which crosses the crystal in the ab plane, takes 3.45 eV, by a calculation that rests partly on structures which only the potential relaxed.", "The potential's own barrier is rough, as any over 3 eV is, since a potential learns few cells that are so squeezed.", "In the supercell the potential has 3.51 eV for the saddle that limits its own easiest path, and on the same structures, with no atom moved, a second potential, PET-OMat, has 3.47 eV.", "The remaining notes are on the crystal's structure and ground state.", "Learned potentials relaxed some other structures of this formula and put them higher, and DFT didn't calculate them, so one may still be lower."]}, "run_times": {"this_property": ["The learned potential PET-MAD, relaxations and nudged elastic bands for a vacancy's hops, then single points of the smaller cell in PET-OMat (51 atoms, at least 3 paths, minima and saddles relaxed again with 311 atoms): 2.0 min on 16 vCPUs (AMD EPYC).", "The learned potential PET-MAD, finite-difference Hessian to precondition DFT's steps, 3 runs (51 atoms): 33 to 38 s each on 4 vCPUs (AMD EPYC), summing to 1.8 min.", "r²SCAN single point, 7 runs (51 atoms, 108 k-points): 36 s to 1.9 min each on 16 vCPUs (AMD EPYC), summing to 7.8 min.", "Together these used 2.7 vCPU-hours."]}}